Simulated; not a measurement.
{"formula": "Ba2SeS", "space_group": "R-3m", "property": "point defect", "of": {"defect": "Ba vacancy"}, "method": {"name": "r²SCAN+rVV10 supercell at one k-point, searched from several starting structures in PBEsol, corrected for its size, and set against HSE06's band edges", "program": "VASP 6.6.1, with our DFT code for the band edges and the permittivity, and pydefect 0.10.1 for the correction", "known_error": "This sort of defect wasn't checked systematically, but donors' levels deeper than 0.1 eV were 0.4 eV from measured ones on average, and anion vacancies' 0.6 eV, and localised holes were up to 0.8 eV too deep; formation energies were 0.5 eV off for Schottky and Frenkel pairs, nearly all in halides, and a like calculation of neutral oxygen vacancies was 0.8 eV off."}, "notes": ["Charges from +4 to −2 were calculated, in a supercell of 48 atoms whose images lie 12.2 Å apart. There, at one mean-value k-point, away from Γ, VASP relaxed 37 defect structures with PBEsol, and then, with r²SCAN+rVV10, the best at each charge that the defect held. A relaxation stops, often at its first step in the second functional, once it is predicted to gain under 4 meV more in the first or 8 meV in the second, and that gain is counted. One that runs out of steps may have up to 50 meV left. The size correction (after Kumagai and Oba) uses a static permittivity of 12.3 to 12.4 by axis.", "The remaining notes are on the crystal's structure and ground state.", "The gap in r²SCAN+rVV10 is typically 20 to 30% too narrow, by our tests."], "caution": "Some of these results are doubtful; see the notes after them.", "structure": {"cell": {"a": 4.595, "c": 22.526}, "sites": [["Ba", "6c", 0, 0, 0.2473], ["Se", "3a", 0, 0, 0], ["S", "3b", 0, 0, 0.5]], "relaxed_in": "r²SCAN+rVV10", "starting_structure": "a calculated one from the Alexandria database"}, "values": {"host_band_gap_eV": 2.9, "stable_charges": [4, 2, -1, -2], "further_charges_may_be_stable": true, "transition_levels": [{"charges": "+4/+2", "above_valence_band_eV": 0.04, "below_conduction_band_eV": 2.86}, {"charges": "+2/-1", "above_valence_band_eV": 0.66, "below_conduction_band_eV": 2.25}, {"charges": "-1/-2", "above_valence_band_eV": 0.96, "below_conduction_band_eV": 1.94, "kind": "hole localised at the defect"}], "formation_energy_with_fermi_level_at_valence_band_top_eV": {"+4": 1.36, "+3": 1.45, "+2": 1.44, "+1": 2.33, "0": 3.09, "-1": 3.41, "-2": 4.38}, "formation_energy_with_fermi_level_in_mid_gap_eV": 1.47, "growth_for_these_energies": {"favours_the_defect": "most", "chemical_potentials_from_elements_at_0_K_eV": {"Ba": -4.65}, "in_equilibrium_with": ["solid BaSe from the Materials Project", "solid BaSe₃ from the Materials Project"]}, "opposite_growth": {"chemical_potentials_from_elements_at_0_K_eV": {"Ba": 0.0}, "in_equilibrium_with": ["elemental Ba"], "adds_to_formation_energy_eV": 4.65}, "unpaired_electrons": {"+4": 0, "+2": 0, "-1": 1, "-2": 0}, "capture_of_a_carrier": {"charge_before": -1, "captures": "electron", "zero_phonon_line_eV": 1.94, "relaxation_energy_eV": 0.45, "mean_phonon_energy_meV": 17, "huang_rhys_factor": 25.9, "classical_barrier_to_nonradiative_capture_eV": 1.25, "emission_peak_if_radiative_eV": 1.49, "emission_width_at_300_K_eV": 0.36}}, "ground_state": {"method": "r²SCAN+rVV10", "program": "our DFT code", "energy_above_hull_meV_per_atom": 4, "magnetic_order": "none"}, "notes_on_the_results": {"notes": ["Aligned by the mean electrostatic potential, HSE06's valence-band top lies 0.35 eV below r²SCAN+rVV10's, and its conduction-band bottom 0.28 eV above r²SCAN+rVV10's, whose gap is 2.27 eV with the supercell's settings. Unless it is said below, a deep level stays put while those edges move, so its depth changes by that edge's shift.", "The level (+4/+2) takes more than one electron at once, but there the charge +3 lies 0.05 eV higher, so near that a negative U isn't shown. The level (+2/−1) takes more than one electron at once (negative U), and there the charge +1 lies 0.24 eV higher and 0 lies 0.34 eV higher. At the level (−1/−2) the hole is localised on a single Se (one with 5 Ba neighbours). Its energy is taken from the orbital that it empties, in the distorted cell with that orbital filled, since r²SCAN would spread it out, and moves with the valence-band top from r²SCAN to HSE06.", "At a charge of −2, its 3 nearest S (at first 3.21 Å away) move about 0.2 Å outwards, and its 3 nearest Se (at first 3.29 Å away) move about 0.1 Å outwards. At a charge of +2, one Se atom nearby moves 2.8 Å, into the empty site, and then has 2 Se at 2.41 Å. At a charge of +4, one Se atom nearby moves 3.7 Å, into the empty site, and then has 2 S at 2.23 to 2.29 Å and 1 Se at 2.43 Å. At a charge of −1 the defect has the localised hole. 75% of its orbital is on one Se. The Se's 5 bonds to Ba, of 3.19 to 3.24 Å, lengthen by between 0.12 and 0.15 Å.", "At a charge of 0 it or the atoms near it can rearrange, but the best such structure that was found misses being stable by 0.34 eV where it comes nearest: one Se atom nearby moves 1.2 Å towards the site, and then has 1 Se at 2.42 Å, while one other Se atom moves 1.1 Å towards the site.", "These energies put the crystal 4 meV per atom above its competing phases of other formulas, which is within the functional's error, so it is taken as level with them, which narrows the chemical potentials' range or fixes them.", "At a charge of −1 the defect can capture an electron from the conduction-band bottom, which frees 1.94 eV. The atoms then move, by 3.4 amu^½ Å in mass-weighted distance, and give 0.45 eV to phonons, so the emission peaks at 1.49 eV. Of that relaxation, 0.17 eV is the correction for the cell's size, mostly for the ions' polarisation beyond it. The motion and its forces are only those within the cell. By the forces that set off that motion, the phonons' mean energy is 17 meV, and so the Huang–Rhys factor is 26. That makes the band 0.21 eV wide at half its height in the cold, and 0.36 eV at 300 K. The two states' parabolas cross 1.2 eV up, which is the classical barrier to capture without light. Any error in HSE06's gap passes into these energies. Stiff modes rule the phonons' mean energy, so the Huang–Rhys factor is a lower bound. In our tests in GaN, this method's emission peaks were 0.15 to 0.9 eV too low.", "At a charge of 0 or above, the vacancy's holes can bond the anions around it in many ways. So further starting structures brought those anions together, or moved one towards the empty site. The most promising new structures, if any, were also relaxed in r²SCAN+rVV10, and count where it finds them clearly lower. A still lower one isn't ruled out. That near the valence-band top, and at so high a charge, (+4/+2) may not lie in the gap at all, given the error of the correction for the cell's size.", "With the Fermi level less than 0.71 eV below the conduction-band bottom its energy is below zero, so it would form until it had pushed the Fermi level back.", "The size correction reaches 1.6 eV, so the energy at a charge of +4 is less sure. The level (+4/+2) lies inside r²SCAN's own valence band, and would leave the gap if it moved with that edge to HSE06's. At a charge of +4 it has in effect become Se on Ba's site beside a vacancy of Se. No barrier to that change was calculated, so a plain vacancy may persist, with other levels. Only the nearest neighbours are listed, so longer bonds may be left out. HSE06 often makes so wide a gap too narrow, by a few tenths of an eV or, in the widest, by over 2 eV, so levels may lie further from one edge or both than is given, and one just inside the true gap may be missed. The edges' error also passes into the formation energies of charged states, and of those with a shallow or localised carrier."]}, "run_times": {"this_property": ["Our DFT code, r²SCAN single point, 2 runs (4 atoms): 4 s (64 k-points) and 5 s (256 k-points) on 4 vCPUs (AMD EPYC).", "Our DFT code, r²SCAN single point with band energies, 2 runs (4 atoms, 64 k-points): 5 s (bands at 9 k-points) and 6 s (bands at 48 k-points) on 4 vCPUs (AMD EPYC).", "Our DFT code, HSE06 single point (4 atoms, 64 k-points): 10 s on 16 vCPUs (Intel Xeon).", "Our DFT code, r²SCAN single point with band energies (4 atoms, 196 k-points, bands at 4 k-points): 10 s on 4 vCPUs (Intel Xeon).", "Our DFT code, r²SCAN DFPT Γ-point phonons, permittivity and Born charges with their ground state (4 atoms, 108 k-points, further k-points of its own for the field's response): 57 s on 4 vCPUs (Intel Xeon).", "pydefect, finite-size charge corrections, 40 runs: 2 to 4 s each on 4 vCPUs (AMD EPYC), summing to 87 s.", "Its runs, timed or not, include those on the perfect crystal, and any on an element, but not those behind its hull of competing phases."]}}